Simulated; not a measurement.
{"formula": "C9H17NO4", "space_group": "P2_1", "property": "orbital make-up of the electronic states", "method": {"name": "r²SCAN+rVV10, with Löwdin's projections of the states", "program": "our DFT code", "known_error": "In our tests on 61 crystals, our DFT code and VASP agreed within 0.05 eV on a centre and 1 point on a share nine times in ten, but another choice of orbitals often changes a share by 10 to 60% of itself, and typically moves a centre by 0.1 eV, or by 0.3 for an early metal's d and 0.7 for a metal's p."}, "notes": ["Our DFT code projects the states on free atoms' orbitals, made orthogonal by Löwdin's method, and our own script averages over energy, so counts and shares are approximate.", "A shell's centre is the mean energy of the middle 80% of its filled states, over all its element's atoms, and its marks are the means around their 10% and 90% points. Its count includes its share of the bonds, so a formally empty shell has one too.", "What a shell has below the lowest energy that is counted, as in the 2s bands of N, O and F, is left out, so its count can be short.", "Energies are from the valence-band top, and states are counted down to −12 eV. A shell may have gaps between its marks, so its centre is a mean and needn't be a level. Weight in a distant band can pull a mark far out, and the centre too.", "The shares of the highest filled and the lowest empty state are means over any states that are degenerate with them. Those within 0.3 eV can differ, since a flatter band nearby can outweigh that state.", "The remaining notes are on the crystal's structure and ground state.", "In a crystal of molecules, the gap in r²SCAN+rVV10 was typically 35 to 45% narrower than by G₀W₀ in our tests."], "caution": "Some of these results are doubtful; see the notes after them.", "structure": {"cell": {"a": 6.91, "b": 6.718, "c": 10.799, "beta": 108.49}, "sites": [["C", "2a", 0.0069, 0, 0.1744], ["C", "2a", 0.0433, 0.7057, 0.8896], ["C", "2a", 0.101, 0.3138, 0.6631], ["C", "2a", 0.1752, 0.341, 0.5455], ["C", "2a", 0.1947, 0.8007, 0.8274], ["C", "2a", 0.2627, 0.6211, 0.7638], ["C", "2a", 0.3496, 0.6588, 0.6534], ["C", "2a", 0.3617, 0.9151, 0.9279], ["C", "2a", 0.3687, 0.4655, 0.5833], ["H", "2a", 0.0444, 0.7335, 0.3658], ["H", "2a", 0.0748, 0.3828, 0.8931], ["H", "2a", 0.1162, 0.6898, 0.9948], ["H", "2a", 0.0585, 0.4195, 0.4678], ["H", "2a", 0.0932, 0.2969, 0.1272], ["H", "2a", 0.1038, 0.1153, 0.415], ["H", "2a", 0.1129, 0.9028, 0.749], ["H", "2a", 0.1697, 0.9658, 0.2073], ["H", "2a", 0.2143, 0.2256, 0.7376], ["H", "2a", 0.2488, 0.7612, 0.5823], ["H", "2a", 0.2903, 1.0265, 0.9738], ["H", "2a", 0.3747, 0.5331, 0.84], ["H", "2a", 0.4453, 0.8113, 1.0048], ["H", "2a", 0.4276, 0.3302, 0.3626], ["H", "2a", 0.4656, 0.4274, 0.1828], ["H", "2a", 0.4916, 0.3763, 0.6504], ["H", "2a", 0.447, 0.0705, 0.5114], ["O", "2a", 0.2151, 0.1527, 0.4986], ["O", "2a", 0.4158, 0.5091, 0.4671], ["O", "2a", 0.4533, 0.2458, 0.2942], ["O", "2a", 0.4954, 1.0205, 0.875], ["N", "2a", 0.0709, 0.5086, 0.7138]], "relaxed_in": "r²SCAN+rVV10", "starting_structure": "a measured one from the Crystallography Open Database"}, "values": {"filled_shells": {"C 2p": {"electrons_per_atom": 2.8, "centre_eV": -4.94, "lower_mark_eV": -9.0, "upper_mark_eV": -1.8}, "H 1s": {"electrons_per_atom": 0.7, "centre_eV": -5.15, "lower_mark_eV": -9.8, "upper_mark_eV": -1.5}, "O 2p": {"electrons_per_atom": 4.8, "centre_eV": -3.68, "lower_mark_eV": -8.2, "upper_mark_eV": -0.6}, "N 2p": {"electrons_per_atom": 3.4, "centre_eV": -4.0, "lower_mark_eV": -9.3, "upper_mark_eV": -0.1}}, "shares_within_0.3_eV_of_the_valence_band_top_percent": {"O 2p": 34, "N 2p": 32, "H 1s": 16, "C 2p": 13, "the rest": 5}, "shares_within_0.3_eV_of_the_conduction_band_bottom_percent": {"H 1s": 35, "C 2p": 22, "O 2p": 2, "the rest": 41}, "shares_of_the_highest_filled_state_percent": {"O 2p": 44, "N 2p": 22, "C 2p": 17, "H 1s": 14, "the rest": 4}, "shares_of_the_lowest_empty_state_percent": {"H 1s": 33, "C 2p": 28, "O 2p": 2, "the rest": 38}}, "ground_state": {"method": "r²SCAN+rVV10", "program": "our DFT code", "energy_above_hull_meV_per_atom": 156, "magnetic_order": "none"}, "notes_on_the_results": {"notes": ["The rest of the states lies in shells that aren't named, such as most elements' outer s, or in no orbital, as between the atoms. At the conduction-band bottom it is so large that the named shells are a poor description.", "The remaining notes are on the crystal's structure and ground state.", "Its volume ends 7% smaller than in the measured structure from which it began. The calculation leaves out thermal and zero-point expansion."]}, "run_times": {"this_property": ["Our DFT code, r²SCAN+rVV10 single point with density of states (62 atoms, 48 k-points, 486-point k-mesh for the density of states): 2.5 min on 16 vCPUs (AMD EPYC)."]}}